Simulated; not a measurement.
{"formula": "WSe2", "space_group": "P6_3/mmc", "property": "a dopant's or impurity's charge states, levels and formation energy", "of": {"defect": "Be on W's site"}, "series": ["Guests on W's site in WSe2 (P6_3/mmc)", "Be on W's site in different crystals"], "results": {"r²SCAN+rVV10": {"method": {"name": "r²SCAN+rVV10 supercell at one k-point, searched from several starting structures in PBEsol, corrected for its size, and set against HSE06's band edges, with the energies of the states that are stable or nearly so from a larger supercell of 114 atoms at four k-points", "program": "VASP 6.6.1 for the supercells and the alignment of the band edges, and our DFT code for the host's permittivities, gap in HSE06 and competing phases, with our own scripts for the search, the relaxations and the size correction", "known_error": "As it's run here, against 16 measured levels of s and p elements on a site (12 in Si or Ge), this method was 0.09 eV off on average, or 7% of the gap (34% at worst), where guessing mid-gap is 31% off. That passed our mark. It gave no value for 2 more. The tests of the method as it's run here weren't blind: the calculation, and our rules for which values count, were refined after results on those cases had been seen, though nothing was fitted to them. Formation energies were checked only for 8 interstitial 3d metals in Si, and were 0.43 eV (16%) from measured ones on average, and mostly too low.", "formation_energies": "They are VASP's, all raised by 0.03 eV, which is our DFT code's difference from it on single points at a charge of −1, each with its own elements. That is because VASP's PAW files here are lighter."}, "values": {"host_band_gap_in_HSE06_eV": 1.5, "stable_charges": [0, -1, -2], "further_charges_may_be_stable": true, "transition_levels": [{"charges": "0/-1", "above_valence_band_eV": 0.49, "below_conduction_band_eV": 1.01}, {"charges": "-1/-2", "above_valence_band_eV": 0.88, "below_conduction_band_eV": 0.62}], "formation_energy_with_fermi_level_at_valence_band_top_eV": {"+2": 4.46, "0": 3.89, "-1": 4.38, "-2": 5.26}, "formation_energy_with_fermi_level_in_mid_gap_eV": 3.63, "growth_for_these_energies": {"favours_the_defect": "most", "chemical_potentials_from_elements_at_0_K_eV": {"Be": -1.88, "W": -1.83}, "in_equilibrium_with": ["elemental Se", "solid BeSe from the Materials Project"]}, "capture_of_a_carrier": {"check_of_the_relaxation_energy": {"method": "r²SCAN+rVV10 in VASP, on its own structures, corrected for each cell's size", "in_114_atoms_with_four_k_points_eV": 0.01, "note": "If the defect's level is nearly degenerate, those four can hide a real Jahn–Teller distortion, and that cell's value may itself be too low."}, "doubt": "In r²SCAN+rVV10 a larger supercell with four k-points makes the relaxation energy 94% lower. If the defect's level is nearly degenerate, those four can hide a real Jahn–Teller distortion, and that cell's value may itself be too low. Neither cell's value is known to be right. This capture's own is the first cell's, so it and the distance, Huang–Rhys factor, barrier and emission that go with it can't be trusted. The zero-phonon line doesn't depend on it.", "charge_before": -2, "captures": "hole", "zero_phonon_line_eV": 0.88, "huang_rhys_factor": null, "classical_barrier_to_nonradiative_capture_eV": null, "emission_peak_if_radiative_eV": null, "emission_width_at_300_K_eV": null}}, "bader_charges": {"method": "Bader's partition of r²SCAN+rVV10's density in our DFT code, on VASP's structures and spins, in units of e. They are usually much smaller than formal charges.", "by_the_cell's_charge": {"0": {"guest": 1.63, "atom_that_it_replaces": 1.18, "nearest_neighbours": [{"element": "Se", "count": 4, "mean_charge": -0.84, "in_the_perfect_crystal": -0.59}]}, "−1": {"guest": 1.63, "atom_that_it_replaces": 1.18, "nearest_neighbours": [{"element": "Se", "count": 4, "mean_charge": -0.87, "in_the_perfect_crystal": -0.59}]}, "−2": {"guest": 1.59, "atom_that_it_replaces": 1.18, "nearest_neighbours": [{"element": "W", "count": 2, "mean_charge": 1.06, "in_the_perfect_crystal": 1.17}, {"element": "Se", "count": 4, "mean_charge": -0.86, "in_the_perfect_crystal": -0.59}]}, "−3": {"guest": 1.6, "atom_that_it_replaces": 1.18, "nearest_neighbours": [{"element": "W", "count": 2, "mean_charge": 1.07, "in_the_perfect_crystal": 1.17}, {"element": "Se", "count": 5, "mean_charge": -0.85, "in_the_perfect_crystal": -0.59}]}}}, "second_code": {"method": "Our DFT code repeated the stable states in r²SCAN+rVV10 as single points on VASP's structures and spins, with its own PAW files and its own energies of the elements. It then searched each for a lower electronic state, with the spin free and the atoms held. The structures, the band edges, any change in a larger supercell and any hydrogen-like estimate are taken from the first calculation, so those aren't checked.", "levels_above_valence_band": {"(0/−1)": {"VASP_eV": 0.49, "dft_eV": 0.49, "difference_as_percent_of_the_gap": 0.2}, "(−1/−2)": {"VASP_eV": 0.88, "dft_eV": 0.89, "difference_as_percent_of_the_gap": 0.6}}, "formation_energy_from_the_elements_in_mid_gap": {"VASP_eV": 3.55, "dft_eV": 3.58, "difference_as_percent": 0.9}, "search_by_charge": {"0": "It found no state more than 0.05 eV lower.", "−1": "It found no state more than 0.05 eV lower.", "−2": "It found no state more than 0.05 eV lower.", "−3": "It found no state more than 0.05 eV lower."}}, "g0w0": {"method": "Our DFT code ran G₀W₀ from r²SCAN, without spin–orbit coupling, on the host's own cell, with a k-mesh of 5×5×2, and on the defect's closed shells, with the supercell's 54 sites and one k-point. A closed shell's quasiparticle gives the level with the atoms held, and our own code corrects that for the cell's size, taking its charge as a point. It also adds the change that treating the layers as dielectric slabs makes to r²SCAN+rVV10's level in that cell. VASP's energy of the relaxation that follows is added where an electron leaves, and subtracted where one arrives. A level that takes several electrons at once is the mean of its steps. These levels weren't converged in the cell's size or checked against measurements, and a d or f level can depend strongly on the functional from which G₀W₀ starts.", "host's_gap_eV": 1.48, "levels": {"(0/−1)": {"r²SCAN+rVV10's_level_as_percent_of_HSE06's_gap": 33, "G₀W₀'s_level_above_its_valence_band_eV": 0.46, "as_percent_of_its_gap": 31, "steps": [{"from_charge": 0, "to_charge": -1, "G₀W₀'s_level_with_the_atoms_held_eV": 0.7, "r²SCAN+rVV10's_relaxation_energy_eV": 0.05, "change_in_a_larger_supercell_eV": -0.19}]}, "(−1/−2)": {"r²SCAN+rVV10's_level_as_percent_of_HSE06's_gap": 59, "doubt": "Our DFT code warned of this quasiparticle, or it mixes several of r²SCAN's orbitals.", "G₀W₀'s_level_above_its_valence_band_eV": 0.95, "as_percent_of_its_gap": 64, "steps": [{"from_charge": -2, "to_charge": -1, "G₀W₀'s_level_with_the_atoms_held_eV": 0.85, "change_in_a_larger_supercell_eV": -0.08}]}}}}, "HSE06": {"method": {"name": "HSE06 supercell at one k-point, with the atoms relaxed from where r²SCAN+rVV10 left them after a search in PBEsol, and corrected for its size, with r²SCAN+rVV10's changes of energy in a larger supercell of 114 atoms at four k-points", "program": "Our DFT code, after the semilocal runs in VASP 6.6.1, with our own scripts for the search, the relaxations and the size correction", "known_error": "As it's run here, against 18 measured levels of s and p elements on a site (13 in Si or Ge), this method was 0.08 eV off on average, or 9% of the gap (36% at worst), and mostly too high, where guessing mid-gap is 32% off. That passed our mark. The tests of the method as it's run here weren't blind: the calculation, and our rules for which values count, were refined after results on those cases had been seen, though nothing was fitted to them."}, "values": {"host_band_gap_eV": 1.51, "stable_charges": [0, -1, -2], "further_charges_may_be_stable": true, "transition_levels": [{"charges": "0/-1", "above_valence_band_eV": 0.41, "below_conduction_band_eV": 1.1}, {"charges": "-1/-2", "above_valence_band_eV": 0.84, "below_conduction_band_eV": 0.67}], "capture_of_a_carrier": {"check_of_the_relaxation_energy": {"method": "r²SCAN+rVV10 in VASP, on its own structures, corrected for each cell's size", "in_114_atoms_with_four_k_points_eV": 0.01, "note": "If the defect's level is nearly degenerate, those four can hide a real Jahn–Teller distortion, and that cell's value may itself be too low."}, "doubt": "In r²SCAN+rVV10 a larger supercell with four k-points makes the relaxation energy 94% lower. If the defect's level is nearly degenerate, those four can hide a real Jahn–Teller distortion, and that cell's value may itself be too low. Neither cell's value is known to be right. This capture's own is the first cell's, so it and the distance, Huang–Rhys factor, barrier and emission that go with it can't be trusted. The zero-phonon line doesn't depend on it.", "charge_before": -2, "captures": "hole", "zero_phonon_line_eV": 0.84, "relaxation_energy_eV": 0.11, "huang_rhys_factor": null, "classical_barrier_to_nonradiative_capture_eV": null, "emission_peak_if_radiative_eV": null, "emission_width_at_300_K_eV": null}}}, "DD-RSH-CAM": {"method": {"name": "DD-RSH-CAM supercell at one k-point, with the atoms relaxed from where r²SCAN+rVV10 left them after a search in PBEsol, and corrected for its size, with r²SCAN+rVV10's changes of energy in a larger supercell of 114 atoms at four k-points", "program": "Our DFT code, after the semilocal runs in VASP 6.6.1, with our own scripts for the search, the relaxations and the size correction", "known_error": "As it's run here, against 16 measured levels of s and p elements on a site (13 in Si or Ge), this method was 0.10 eV off on average, or 10% of the gap (42% at worst), and mostly too high, where guessing mid-gap is 31% off. That passed our mark. It gave no value for 2 more. The tests of the method as it's run here weren't blind: the calculation, and our rules for which values count, were refined after results on those cases had been seen, though nothing was fitted to them."}, "values": {"host_band_gap_eV": 1.51, "stable_charges": [0, -1, -2], "further_charges_may_be_stable": true, "transition_levels": [{"charges": "0/-1", "above_valence_band_eV": 0.44, "below_conduction_band_eV": 1.06}, {"charges": "-1/-2", "above_valence_band_eV": 0.88, "below_conduction_band_eV": 0.62}]}}}, "formation_energy_from_the_elements_in_mid_gap": {"about": "The guest comes from its element at 0 K, and any atom that it replaces returns to its own, so no compound limits their chemical potentials. The Fermi level is in the middle of HSE06's gap, and each method has its own lowest charge there. The elements have r²SCAN's structures and magnetic orders in each method, but for weak moments and moves worth under 0.05 eV, and any change that r²SCAN found in a larger supercell is added in each. Unless it's noted otherwise, the r²SCAN and rev-vdW-DF2 values are VASP's, shifted by our DFT code's difference from it on single points in r²SCAN. The HSE06 value comes from the same code and supercells as its levels, with no dispersion forces. The rev-vdW-DF2 value comes from single points in VASP on r²SCAN's structures and spins, at each charge within 0.5 eV of the lowest in r²SCAN. HSE06's and rev-vdW-DF2's formation energies haven't been checked against measurements. HSE06's value rests on elemental W, and a hybrid is poorly suited to a metal with partly filled d bands.", "r²SCAN+rVV10": {"program": "VASP, shifted towards our DFT code", "charge": -1, "energy_eV": 3.58}, "HSE06": {"program": "our DFT code", "charge": -1, "energy_eV": 3.77, "by_charge_with_fermi_level_at_valence_band_top_eV": {"0": 4.12, "−1": 4.53, "−2": 5.37}}, "rev-vdW-DF2": {"program": "VASP, shifted towards our DFT code", "charge": -1, "energy_eV": 3.42}, "agreement": {"on_the_sign": "they agree", "spread_eV": 0.35}}, "explaining_quantities": {"about": "These are for the first supercell, and the charges that came out stable, except those whose energy is only an estimate. Each functional relaxes from the last one's structure, and stops once it's predicted to gain under 8 meV more (16 in r²SCAN, after its first step), so distances may be a few hundredths of an Å off its own minimum, or still the last one's. One k-point can split bonds that should be equal, by as much as 6% for a soft centre in a narrow gap, and so a splitting of that size doesn't show a real distortion. A guest's move off its site may be false too. Orbitals are Kohn–Sham ones at the supercell's one k-point, which misses the band edges, and count from that functional's own valence-band top with no correction for the cell's charge, so they aren't transition levels. The nearest atoms needn't all be bonded.", "host_band_edges_on_r²SCAN+rVV10's_structure_with_the_mean_potentials_aligned": {"r²SCAN+rVV10": {"valence_band_top_eV": 0.0, "conduction_band_bottom_eV": 1.12}, "HSE06": {"valence_band_top_eV": -0.2, "conduction_band_bottom_eV": 1.3}}, "host_static_permittivity_in_r²SCAN_principal_values": [6.3, 14.6, 14.6], "r²SCAN+rVV10": {"moments_and_shares": "within VASP's atomic spheres", "nearest_atoms_of_the_replaced_atom_Å": {"Se": [2.52, 2.52, 2.53, 2.53, 2.53, 2.53]}, "by_charge": {"0": {"nearest_atoms_Å": {"Se": [2.16, 2.21, 2.22, 2.35], "W": [3.18, 3.18]}, "guest_off_its_site_Å": 0.81, "largest_move_of_a_host_atom_Å": 0.58, "the_cell's_moment_μB": 0, "highest_filled_orbital": {"eV": -0.13, "percent_on_the_guest": 0}, "lowest_empty_orbital": {"eV": 0.36, "percent_on_the_guest": 1}}, "-1": {"nearest_atoms_Å": {"Se": [2.15, 2.22, 2.23, 2.35], "W": [3.18, 3.18]}, "guest_off_its_site_Å": 0.77, "largest_move_of_a_host_atom_Å": 0.55, "the_cell's_moment_μB": 1, "moment_on_the_guest_μB": 0.0, "highest_filled_orbital": {"eV": 0.46, "percent_on_the_guest": 1}, "lowest_empty_orbital": {"eV": 0.65, "percent_on_the_guest": 0}}, "-2": {"no_atom_moved_in_this_functional": true, "nearest_atoms_Å": {"Se": [2.29, 2.3, 2.32, 2.32], "W": [2.64, 2.65]}, "guest_off_its_site_Å": 0.85, "largest_move_of_a_host_atom_Å": 0.15, "the_cell's_moment_μB": 0, "highest_filled_orbital": {"eV": 0.56, "percent_on_the_guest": 1}, "lowest_empty_orbital": {"eV": 1.01, "percent_on_the_guest": 1}}, "-3": {"is_settled": false, "no_atom_moved_in_this_functional": true, "nearest_atoms_Å": {"Se": [2.27, 2.28, 2.33, 2.36, 2.65], "W": [2.74, 2.76]}, "guest_off_its_site_Å": 0.76, "largest_move_of_a_host_atom_Å": 0.39, "the_cell's_moment_μB": 1, "moment_on_the_guest_μB": 0.01, "highest_filled_orbital": {"eV": 0.99, "percent_on_the_guest": 1}, "lowest_empty_orbital": {"eV": 1.27, "percent_on_the_guest": 0}}}}, "HSE06": {"moments_and_shares": "Hirshfeld's and Voronoi's, in our DFT code", "nearest_atoms_of_the_replaced_atom_Å": {"Se": [2.52, 2.52, 2.52, 2.52, 2.52, 2.52]}, "by_charge": {"+1": {"is_settled": false, "nearest_atoms_Å": {"Se": [2.15, 2.22, 2.22, 2.36], "W": [3.16, 3.16]}, "guest_off_its_site_Å": 0.82, "largest_move_of_a_host_atom_Å": 0.54, "the_cell's_moment_μB": 1, "moment_on_the_guest_μB": 0.01, "highest_filled_orbital": {"eV": -0.33, "percent_on_the_guest": 0}, "lowest_empty_orbital": {"eV": 0.11, "percent_on_the_guest": 2}}, "0": {"nearest_atoms_Å": {"Se": [2.16, 2.21, 2.21, 2.35], "W": [3.18, 3.18]}, "guest_off_its_site_Å": 0.81, "largest_move_of_a_host_atom_Å": 0.58, "the_cell's_moment_μB": 0, "highest_filled_orbital": {"percent_on_the_guest": 2}, "lowest_empty_orbital": {"eV": 0.7, "percent_on_the_guest": 2}}, "-1": {"nearest_atoms_Å": {"Se": [2.14, 2.22, 2.22, 2.34], "W": [3.17, 3.18]}, "guest_off_its_site_Å": 0.77, "largest_move_of_a_host_atom_Å": 0.56, "the_cell's_moment_μB": 1, "moment_on_the_guest_μB": 0.02, "highest_filled_orbital": {"eV": 0.37, "percent_on_the_guest": 3}, "lowest_empty_orbital": {"eV": 1.04, "percent_on_the_guest": 1}}, "-2": {"nearest_atoms_Å": {"Se": [2.29, 2.29, 2.31, 2.31], "W": [2.64, 2.65]}, "guest_off_its_site_Å": 0.85, "largest_move_of_a_host_atom_Å": 0.15, "the_cell's_moment_μB": 0, "highest_filled_orbital": {"eV": 0.58, "percent_on_the_guest": 3}, "lowest_empty_orbital": {"eV": 1.44, "percent_on_the_guest": 2}}, "-3": {"is_settled": false, "nearest_atoms_Å": {"Se": [2.26, 2.27, 2.33, 2.36, 2.66], "W": [2.74, 2.76]}, "guest_off_its_site_Å": 0.75, "largest_move_of_a_host_atom_Å": 0.38, "the_cell's_moment_μB": 1, "moment_on_the_guest_μB": 0.01, "highest_filled_orbital": {"eV": 1.06, "percent_on_the_guest": 2}, "lowest_empty_orbital": {"eV": 1.77, "percent_on_the_guest": 1}}}}, "DD-RSH-CAM": {"moments_and_shares": "Hirshfeld's and Voronoi's, in our DFT code", "nearest_atoms_of_the_replaced_atom_Å": {"Se": [2.52, 2.52, 2.52, 2.52, 2.52, 2.52]}, "by_charge": {"+1": {"is_settled": false, "nearest_atoms_Å": {"Se": [2.15, 2.22, 2.22, 2.36], "W": [3.16, 3.16]}, "guest_off_its_site_Å": 0.81, "largest_move_of_a_host_atom_Å": 0.54, "the_cell's_moment_μB": 1, "moment_on_the_guest_μB": 0.01, "highest_filled_orbital": {"eV": -0.31, "percent_on_the_guest": 1}, "lowest_empty_orbital": {"eV": 0.19, "percent_on_the_guest": 2}}, "0": {"no_atom_moved_in_this_functional": true, "nearest_atoms_Å": {"Se": [2.16, 2.21, 2.21, 2.35], "W": [3.18, 3.18]}, "guest_off_its_site_Å": 0.81, "largest_move_of_a_host_atom_Å": 0.58, "the_cell's_moment_μB": 0, "highest_filled_orbital": {"eV": -0.15, "percent_on_the_guest": 2}, "lowest_empty_orbital": {"eV": 0.73, "percent_on_the_guest": 2}}, "-1": {"nearest_atoms_Å": {"Se": [2.14, 2.22, 2.22, 2.34], "W": [3.17, 3.18]}, "guest_off_its_site_Å": 0.77, "largest_move_of_a_host_atom_Å": 0.56, "the_cell's_moment_μB": 1, "moment_on_the_guest_μB": 0.02, "highest_filled_orbital": {"eV": 0.4, "percent_on_the_guest": 3}, "lowest_empty_orbital": {"eV": 1.05, "percent_on_the_guest": 1}}, "-2": {"no_atom_moved_in_this_functional": true, "nearest_atoms_Å": {"Se": [2.29, 2.29, 2.31, 2.32], "W": [2.64, 2.65]}, "guest_off_its_site_Å": 0.85, "largest_move_of_a_host_atom_Å": 0.15, "the_cell's_moment_μB": 0, "highest_filled_orbital": {"eV": 0.57, "percent_on_the_guest": 3}, "lowest_empty_orbital": {"eV": 1.42, "percent_on_the_guest": 2}}, "-3": {"is_settled": false, "nearest_atoms_Å": {"Se": [2.26, 2.27, 2.33, 2.36, 2.66], "W": [2.74, 2.76]}, "guest_off_its_site_Å": 0.76, "largest_move_of_a_host_atom_Å": 0.37, "the_cell's_moment_μB": 1, "moment_on_the_guest_μB": 0.01, "highest_filled_orbital": {"eV": 1.01, "percent_on_the_guest": 2}, "lowest_empty_orbital": {"eV": 1.74, "percent_on_the_guest": 1}}}}}, "structure": {"host": {"relaxed_in": "r²SCAN+rVV10", "relaxed_by": "our DFT code", "cell": {"a": 3.3, "c": 13.151}, "sites": [["W", "2c", "1/3", "2/3", 0.25], ["Se", "4f", "1/3", "2/3", 0.6234]], "starting_structure": "a measured one from the Crystallography Open Database"}, "defect_in_r²SCAN+rVV10": {"supercell_vectors_Å": [[9.9, 0.0, 0.0], [4.95, 8.574, 0.0], [0.0, 0.0, 13.151]], "the_16_nearest_atoms_from_the_guest_by_charge_Å": {"0": [["Se", -1.6, -0.92, -1.12], ["Se", 1.87, -0.88, -0.78], ["Se", 0.17, 2.07, -0.77], ["Se", -1.06, -0.61, 2.01], ["W", -1.42, -2.76, 0.7], ["W", -3.1, 0.15, 0.71], ["Se", 1.98, -0.91, 2.49], ["Se", 0.2, 2.2, 2.51], ["W", 1.95, -2.87, 0.82], ["W", -1.51, 3.14, 0.83], ["W", 3.57, 0.05, 0.9], ["W", 1.82, 3.08, 0.9], ["Se", -3.09, 2.07, -0.88], ["Se", 0.24, -3.71, -0.88], ["Se", 3.43, 1.99, -0.74], ["Se", 0.23, 0.14, -4.14]], "-1": [["Se", -1.57, -0.91, -1.15], ["Se", 1.87, -0.87, -0.83], ["Se", 0.18, 2.06, -0.83], ["Se", -1.07, -0.62, 2.0], ["W", -3.1, 0.15, 0.66], ["W", -1.43, -2.77, 0.66], ["Se", 1.98, -0.89, 2.43], ["Se", 0.21, 2.17, 2.43], ["W", 1.93, -2.85, 0.76], ["W", -1.5, 3.1, 0.76], ["W", 3.6, 0.03, 0.84], ["W", 1.82, 3.11, 0.84], ["Se", 0.24, -3.72, -0.93], ["Se", -3.1, 2.07, -0.93], ["Se", 3.42, 1.98, -0.79], ["Se", 0.24, 0.14, -4.19]], "-2": [["Se", -0.75, 1.49, -1.58], ["Se", 0.91, -1.4, -1.58], ["Se", -0.75, 1.47, 1.62], ["Se", 0.91, -1.4, 1.62], ["W", 0.96, 2.46, 0.02], ["W", 2.62, -0.4, 0.02], ["Se", -2.4, -1.39, -1.57], ["Se", -2.42, -1.4, 1.64], ["Se", 2.6, 1.5, -1.64], ["Se", 2.6, 1.5, 1.69], ["W", -2.41, 2.57, 0.03], ["W", 1.02, -3.39, 0.03], ["W", -4.1, -0.47, 0.03], ["W", -2.46, -3.33, 0.03], ["Se", -3.99, 1.46, -1.61], ["Se", -0.73, -4.19, -1.61]], "-3, not settled": [["Se", -1.09, -1.34, -1.47], ["Se", 0.63, 1.64, -1.45], ["Se", -0.89, -1.28, 1.73], ["Se", 0.67, 1.44, 1.75], ["Se", 2.1, -1.21, -1.07], ["W", -1.05, 2.52, 0.22], ["W", -2.73, -0.33, 0.22], ["Se", -2.71, 1.59, -1.43], ["Se", 2.42, -1.4, 2.09], ["W", 2.27, 2.65, 0.25], ["W", -1.12, -3.31, 0.24], ["Se", -2.66, 1.56, 1.9], ["W", 2.36, -3.24, 0.37], ["W", 3.99, -0.41, 0.35], ["Se", 3.89, 1.51, -1.33], ["Se", 0.67, -4.12, -1.34]]}}}, "notes": {"on all the methods": ["Charges from +2 to −4 were calculated, in a supercell of 54 atoms whose images lie 9.9 Å apart. There, at one mean-value k-point, away from Γ, VASP relaxed 133 defect structures with PBEsol, and then, with r²SCAN+rVV10, the best at each charge that the defect held. A relaxation stops, often at its first step in the second functional, once it is predicted to gain under 4 meV more in the first or 8 meV in the second (16 after its first step), and that gain is counted. One that runs out of steps may have up to 50 meV left. The size correction (after Kumagai and Oba) uses a static permittivity of 6.4 to 14.6 by axis. That correction takes the crystal as uniform, and served for the search's comparisons of sites, structures and spins in PBEsol and r²SCAN+rVV10, and for relaxation energies. For the formation energies and levels it was then replaced, in each functional and supercell, by a like correction for a Gaussian charge in a stack of dielectric slabs, one for each layer, with 0.7 Å of vacuum between them and the same overall permittivities. That includes a dipole across the nearest gap between layers, whose size was matched to the far atoms' potentials. None of the tests against measurements used the slabs. Of the structures in PBEsol, 84 began from random distortions, at charges of +2, +1, 0, −1, −2, −3 and −4. Where PBEsol left other forms near the best there, the lowest few were relaxed in r²SCAN+rVV10 too. Last, seven in PBEsol began from the best structure of a nearby charge. That stage found no clearly lower state that is counted. Since the first supercell's size can decide between close structures, ten more of them, at charges of 0, −1, −2 and −3, were relaxed in r²SCAN+rVV10 in a larger one too. No clearly lower state came of that.", "This Be has no valence electron left to give once the defect's charge is −2, so at 0 the further holes are on the host's atoms.", "Only the nearest neighbours are listed, so longer bonds may be left out.", "Every value leaves out spin–orbit coupling, which in r²SCAN+rVV10 narrows the host's gap by 0.08 eV (7%).", "The host was relaxed with its symmetry kept. On a coarser k-mesh that both codes took, VASP's gap with the supercell's PAW files differs from our DFT code's in HSE06 by +0.019 eV (+1.3%), and in DD-RSH-CAM by +0.040 eV (+2.7%).", "DD-RSH-CAM's share of exact exchange comes from the electronic permittivity in r²SCAN, and wasn't made self-consistent. Fitted to the screening in the random-phase approximation on r²SCAN's bands, its inverse range is 1.36 Å⁻¹.", "The search can still miss a lower structure. In 91 settled defects of a random sample, twelve further random starting structures at each charge that they held lowered the least energy at some Fermi level by over 0.1 eV in 11, in r²SCAN's first supercell. The median of those falls was 0.4 eV (17% of the gap), and the largest 1.9 eV. Counting unstable charges too, 27 of 424 states fell by over 0.1 eV. This record's values include no such further random structures.", "To scale any error here, 0.1 eV is 6.7% of this crystal's gap in HSE06. The tests and other runs of ours that the methods' notes cite mostly used earlier builds of the programs."], "on r²SCAN+rVV10": ["Aligned by the mean electrostatic potential, HSE06's valence-band top lies 0.20 eV below r²SCAN+rVV10's, and its conduction-band bottom 0.18 eV above r²SCAN+rVV10's, whose gap is 1.12 eV with the supercell's settings. Unless it is said below, a deep level stays put while those edges move, so its depth changes by that edge's shift.", "With r²SCAN+rVV10, VASP also relaxed the states that are stable or nearly so in a larger supercell, of 114 atoms whose images lie 14.4 Å apart, and corrected them likewise. That changed their energies by +0.23 eV at +1, +0.29 eV at 0, +0.10 eV at −1, +0.03 eV at −2, −0.16 eV at −3 and −0.17 eV at −4. In that cell they and the perfect crystal were last relaxed with four k-points in place of one, which by itself changed their energies by up to 0.03 eV, except that a state with a trapped or a widely spread carrier kept one, and takes that change from a state without it. The results include those changes, while the structures and the relaxation that follows a capture are the first cell's. Any other charge takes the change of the nearest one that was repeated. Counting from the valence-band top, the first cell alone gave (0/−1) at 0.68 eV; (−1/−2) at 0.96 eV. Not all of that is settled. A still larger cell might move (0/−1), (−2/−3) and the formation energy by up to as much again, either way.", "No positive state was found to be stable in the gap (though the crossing (+1/0) lies only 0.07 eV inside the valence band).", "At a charge of −2, it has 4 Se at 2.29 to 2.32 Å and 2 W at 2.64 Å, where W had 6 Se at 2.53 Å (of which 2 Se are now 3.19 to 3.24 Å away), and lies 0.9 Å off the site. At a charge of −1, with one unpaired electron and 74% of the atoms' spin on four W, it has 4 Se at 2.15 to 2.35 Å, where W had 6 Se at 2.53 Å (of which 2 Se are now 3.26 Å away), and lies 0.8 Å off the site. At a charge of −3, with one unpaired electron and 77% of the atoms' spin on three W, it has 5 Se at 2.27 to 2.65 Å and 2 W at 2.75 Å, where W had 6 Se at 2.53 Å (of which 1 Se is now 3.49 Å away), and lies 0.8 Å off the site. At a charge of 0, it has 4 Se at 2.16 to 2.35 Å, where W had 6 Se at 2.53 Å (of which 2 Se are now 3.30 to 3.34 Å away), and lies 0.8 Å off the site.", "At a charge of −2 the defect can capture a hole from the valence-band top, which frees 0.88 eV. The atoms then move, by 8.1 amu^½ Å in mass-weighted distance, and give 0.17 eV to phonons. By the forces that set off that motion, the phonons' mean energy is 10 meV. Any error in HSE06's gap passes into these energies. In our tests of an earlier version of this method in GaN, emission peaks were 0.15 to 0.9 eV too low, or 4 to 26% of its gap. In r²SCAN+rVV10 a larger supercell with four k-points makes the relaxation energy 94% lower. If the defect's level is nearly degenerate, those four can hide a real Jahn–Teller distortion, and that cell's value may itself be too low. Neither cell's value is known to be right. This capture's own is the first cell's, so it and the distance, Huang–Rhys factor, barrier and emission that go with it can't be trusted. The zero-phonon line doesn't depend on it.", "Each layer's mean position in its plane was held, since in a supercell one defect can make whole layers slide, as it couldn't in a large crystal. The spin isn't settled, since in the first supercell, with two unpaired electrons the charge of 0 lies only about 0.14 eV higher than with none; and with three unpaired electrons the charge of −1 lies only about 0.04 eV higher than with one; and with two unpaired electrons the charge of −2 lies only about 0.09 eV higher than with none. No sure result came of the search for a distortion that traps a hole at a charge of −2, so a lower state at a charge of −1 may have been missed.", "These further numbers aren't settled. At a charge of −1 the search for a trapped hole found one that is bound by 0.77 eV, but only 13% of it lies on its leading atom. The distortion that traps the hole costs 0.06 eV, so that its light would peak at 0.68 eV.", "At a charge of −3 the last electron lies on the host, is repelled by the defect, and is bound by less than the conduction-band bottom moves from r²SCAN to HSE06, so that charge isn't counted. Whether a charge more negative than −2 is stable isn't known, since that turns on an energy that this method can't give.", "These numbers aren't settled, and are only for information. With the Fermi level at the valence-band top, the formation energy came out at 3.96 eV at a charge of +1, 6.59 eV at −3 and 8.49 eV at −4. Counted from the valence-band top, the runs put the level (−2/−3) at 1.33 eV.", "At a charge of +2, where it isn't stable, the last carriers may be the band's own, which only so small a cell holds near the defect.", "The chemical potentials rest on energies at 0 K in r²SCAN+rVV10, by our DFT code, of the elements, the host and any competing phases, each relaxed within its symmetry and searched for lower magnetic states in small cells. Those phases were picked from lists of known and predicted crystals by earlier calculations and learned potentials' estimates, so one may have been missed. Unmeasured cells that seem to be only the host with a little of the guest weren't counted."], "on HSE06": ["Our DFT code then relaxed the perfect cell and eleven of the defect's structures in HSE06, on the same lattice but without dispersion forces. The perfect cell's atoms moved by up to 0.01 Å, which gained 0.03 eV, and the defect's structures were given the same moves beforehand. The valence-band top and the gap of 1.51 eV are HSE06's by our DFT code for the crystal's own cell, whose atoms were relaxed likewise, but on a k-mesh and with its symmetry kept. That widened the gap by 0.01 eV.", "A charge of +1 isn't counted, since its last carriers may belong to the host, and stay near the defect only in so small a cell. But it may be a real state of the defect.", "A charge of −3 isn't counted, since in r²SCAN the last carrier at −3 lies on the host, and is repelled by the defect.", "At each structure's end our DFT code searched for a lower electronic state, with the net spin free. The atoms were held in that search, so it can miss a state that is lower only once they have moved. At a charge of +2 it found a state 0.05 eV lower, with a net moment of 0.0 μB, which isn't counted, since a carrier is in a band or a wide orbital there, which gains too much by exchange with itself in so small a cell.", "With r²SCAN+rVV10, VASP also relaxed the states that are stable or nearly so in a larger supercell, of 114 atoms whose images lie 14.4 Å apart, and corrected them likewise. That changed their energies by +0.23 eV at +1, +0.29 eV at 0, +0.10 eV at −1, +0.03 eV at −2, −0.16 eV at −3 and −0.17 eV at −4. In that cell they and the perfect crystal were last relaxed with four k-points in place of one, which by itself changed their energies by up to 0.03 eV, except that a state with a trapped or a widely spread carrier kept one, and takes that change from a state without it. HSE06 wasn't run in that cell, and its energies at those charges are given the same changes. A still larger cell might move a level by up to as much again, either way. Any other charge takes the change of the nearest one that was repeated.", "As the Fermi level rises through the gap, the defect's charge seems to go from +1 to 0, then −1, then −2, then −3. (+1/0) isn't settled, and came out 0.07 eV above the valence-band top and 1.44 eV below the conduction-band bottom. (0/−1) lies 0.41 eV above the valence-band top and 1.10 eV below the conduction-band bottom. (−1/−2) lies 0.84 eV above the valence-band top and 0.67 eV below the conduction-band bottom. (−2/−3) isn't settled, and came out 1.26 eV above the valence-band top and 0.25 eV below the conduction-band bottom.", "Counting from the valence-band top, the study from r²SCAN+rVV10's energies, in HSE06's gap of 1.50 eV on r²SCAN's structure, has (0/−1) at 0.49 eV; (−1/−2) at 0.88 eV; (−2/−3) at 1.33 eV. Not all of that study's levels are settled.", "At a charge of −2, it has 4 Se at 2.30 Å and 2 W at 2.64 Å, where W had 6 Se at 2.52 Å (of which 2 Se are now 3.19 to 3.25 Å away), and lies 0.9 Å off the site. At a charge of −1, with one unpaired electron and 51% of the atoms' spin on two W, it has 4 Se at 2.14 to 2.34 Å, where W had 6 Se at 2.52 Å (of which 2 Se are now 3.25 Å away), and lies 0.8 Å off the site. At a charge of −3, with one unpaired electron and 72% of the atoms' spin on three W, it has 5 Se at 2.26 to 2.66 Å and 1 W at 2.74 Å, where W had 6 Se at 2.52 Å (of which 1 Se is now 3.48 Å away), and lies 0.8 Å off the site. At a charge of 0, it has 4 Se at 2.16 to 2.35 Å, where W had 6 Se at 2.52 Å (of which 2 Se are now 3.29 to 3.33 Å away), and lies 0.8 Å off the site. At a charge of +1, with one unpaired electron and 57% of the atoms' spin on three W, it has 4 Se at 2.15 to 2.36 Å, where W had 6 Se at 2.52 Å (of which 2 Se are now 3.30 to 3.34 Å away), and lies 0.8 Å off the site.", "The defect's own relaxation in HSE06 gained 0.01 eV at +2, 0.01 eV at +1, 0.01 eV at 0, 0.02 eV at −1, 0.01 eV at −2, 0.02 eV at −3 and 0.01 eV at −4.", "At a charge of −2 the defect can capture a hole from the valence-band top, which frees 0.84 eV. The atoms then move, by 7.7 amu^½ Å in mass-weighted distance, and give 0.11 eV to phonons. By the forces that set off that motion, the phonons' mean energy is 13 meV. Any error in HSE06's gap passes into these energies. The two charges' structures weren't found in matching places and orientations, and copies that are alike in the crystal can differ in energy in this supercell at its one k-point. So the final state was relaxed again from its copy nearest the initial structure, and ended 0.05 eV higher. The forces lead towards that copy, so the relaxation and distance above are to it. This hybrid's light, as it's calculated here, wasn't checked against measurement. In r²SCAN+rVV10 a larger supercell with four k-points makes the relaxation energy 94% lower. If the defect's level is nearly degenerate, those four can hide a real Jahn–Teller distortion, and that cell's value may itself be too low. Neither cell's value is known to be right. This capture's own is the first cell's, so it and the distance, Huang–Rhys factor, barrier and emission that go with it can't be trusted. The zero-phonon line doesn't depend on it.", "Each layer's mean position in its plane was held, since in a supercell one defect can make whole layers slide, as it couldn't in a large crystal. That near the conduction-band bottom, and at so high a charge, (−2/−3) may not lie in the gap at all, given the error of the correction for the cell's size. No sure result came of the search for a distortion that traps a hole at a charge of −2, so a lower state at a charge of −1 may have been missed."], "on DD-RSH-CAM": ["Our DFT code then relaxed the perfect cell and eleven of the defect's structures in DD-RSH-CAM, on the same lattice but without dispersion forces. The perfect cell's atoms moved by up to 0.01 Å, which gained 0.02 eV, and the defect's structures were given the same moves beforehand. The valence-band top and the gap of 1.51 eV are DD-RSH-CAM's by our DFT code for the crystal's own cell, whose atoms were relaxed likewise, but on a k-mesh and with its symmetry kept. That widened the gap by 0.01 eV. DD-RSH-CAM's share of exact exchange falls from 100% at short range to 8% at long range, which is the inverse of the crystal's electronic permittivity, and is half way between at 0.4 Å. Where a band edge is made of d levels whose shell isn't full, DD-RSH-CAM's gap can be far too wide: by 1 to 3 eV in the monoxides from MnO to NiO (Liu et al., 2020, J. Phys.: Condens. Matter 32, 015502). In our tests it is 0.7 eV too wide in TiO₂, whose shell is empty, and in LiCoO₂, whose cobalt has no moment, it is 6.5 eV where HSE06 gives 4.2.", "A charge of +1 isn't counted, since its last carriers may belong to the host, and stay near the defect only in so small a cell. But it may be a real state of the defect.", "A charge of −3 isn't counted, since in r²SCAN the last carrier at −3 lies on the host, and is repelled by the defect.", "At each structure's end our DFT code searched for a lower electronic state, with the net spin free. The atoms were held in that search, so it can miss a state that is lower only once they have moved. For the states that count it found none more than 0.03 eV lower.", "With r²SCAN+rVV10, VASP also relaxed the states that are stable or nearly so in a larger supercell, of 114 atoms whose images lie 14.4 Å apart, and corrected them likewise. That changed their energies by +0.23 eV at +1, +0.29 eV at 0, +0.10 eV at −1, +0.03 eV at −2, −0.16 eV at −3 and −0.17 eV at −4. In that cell they and the perfect crystal were last relaxed with four k-points in place of one, which by itself changed their energies by up to 0.03 eV, except that a state with a trapped or a widely spread carrier kept one, and takes that change from a state without it. DD-RSH-CAM wasn't run in that cell, and its energies at those charges are given the same changes. A still larger cell might move a level by up to as much again, either way. Any other charge takes the change of the nearest one that was repeated.", "As the Fermi level rises through the gap, the defect's charge seems to go from +1 to 0, then −1, then −2, then −3. (+1/0) isn't settled, and came out 0.10 eV above the valence-band top and 1.41 eV below the conduction-band bottom. (0/−1) lies 0.44 eV above the valence-band top and 1.06 eV below the conduction-band bottom. (−1/−2) lies 0.88 eV above the valence-band top and 0.62 eV below the conduction-band bottom. (−2/−3) isn't settled, and came out 1.27 eV above the valence-band top and 0.24 eV below the conduction-band bottom.", "Counting from the valence-band top, the study from r²SCAN+rVV10's energies, in HSE06's gap of 1.5 eV, has (0/−1) at 0.49 eV; (−1/−2) at 0.88 eV; (−2/−3) at 1.33 eV. That puts (0/−1) 1.01 eV, (−1/−2) 0.62 eV and (−2/−3) 0.17 eV below HSE06's conduction-band bottom. Not all of that study's levels are settled.", "At a charge of −2, it has 4 Se at 2.29 to 2.32 Å and 2 W at 2.64 Å, where W had 6 Se at 2.52 Å (of which 2 Se are now 3.18 to 3.24 Å away), and lies 0.9 Å off the site. At a charge of −1, with one unpaired electron and 49% of the atoms' spin on two W, it has 4 Se at 2.14 to 2.34 Å, where W had 6 Se at 2.52 Å (of which 2 Se are now 3.25 Å away), and lies 0.8 Å off the site. At a charge of −3, with one unpaired electron and 72% of the atoms' spin on three W, it has 5 Se at 2.26 to 2.66 Å and 1 W at 2.74 Å, where W had 6 Se at 2.52 Å (of which 1 Se is now 3.48 Å away), and lies 0.8 Å off the site. At a charge of 0, it has 4 Se at 2.16 to 2.35 Å, where W had 6 Se at 2.52 Å (of which 2 Se are now 3.30 to 3.33 Å away), and lies 0.8 Å off the site. At a charge of +1, with one unpaired electron and 54% of the atoms' spin on three W, it has 4 Se at 2.15 to 2.36 Å, where W had 6 Se at 2.52 Å (of which 2 Se are now 3.30 to 3.35 Å away), and lies 0.8 Å off the site.", "The defect's own relaxation in DD-RSH-CAM gained 0.00 eV at +2, 0.00 eV at +1, 0.00 eV at 0, 0.02 eV at −1, 0.00 eV at −2, 0.01 eV at −3 and 0.00 eV at −4.", "At a charge of −2 the defect can capture a hole from the valence-band top, which frees 0.88 eV. Its luminescence isn't settled, since too much of its relaxation depends on how the final state lies in the supercell. The atoms then move, by 8.1 amu^½ Å in mass-weighted distance. Any error in DD-RSH-CAM's gap passes into these energies. The two charges' structures weren't found in matching places and orientations, and copies that are alike in the crystal can differ in energy in this supercell at its one k-point. So the final state was relaxed again from its copy nearest the initial structure, and ended 0.05 eV higher.", "Each layer's mean position in its plane was held, since in a supercell one defect can make whole layers slide, as it couldn't in a large crystal. That near the conduction-band bottom, and at so high a charge, (−2/−3) may not lie in the gap at all, given the error of the correction for the cell's size. No sure result came of the search for a distortion that traps a hole at a charge of −2, so a lower state at a charge of −1 may have been missed."]}, "run_times": ["HSE06 single point, with a search for lower states, in our DFT code, 2 runs (54 atoms): 301 to 1,568 s each on 8 vCPUs (AMD EPYC, Intel Xeon).", "HSE06 relaxation, with a search for lower states, in our DFT code, 13 runs (54 atoms): 198 to 3,202 s each on 8 vCPUs (AMD EPYC, Intel Xeon).", "HSE06 band edges of the host in our DFT code (6 atoms): 7 s on 16 vCPUs (AMD EPYC).", "HSE06 relaxation of the host's own cell in our DFT code (6 atoms): 26 s on 8 vCPUs (Intel Xeon).", "HSE06 band edges of the host in our DFT code (6 atoms): 41 s on 8 vCPUs (Intel Xeon).", "DD-RSH-CAM single point, with a search for lower states, in our DFT code, 2 runs (54 atoms): 548 to 2,363 s each on 8 vCPUs (AMD EPYC, Intel Xeon).", "DD-RSH-CAM relaxation, with a search for lower states, in our DFT code, 13 runs (54 atoms): 205 to 3,401 s each on 8 vCPUs (AMD EPYC, Intel Xeon).", "DD-RSH-CAM band edges of the host in our DFT code (6 atoms): 7 s on 16 vCPUs (AMD EPYC).", "DD-RSH-CAM relaxation of the host's own cell in our DFT code (6 atoms): 17 s on 8 vCPUs (Intel Xeon).", "DD-RSH-CAM band edges of the host in our DFT code (6 atoms): 17 s on 8 vCPUs (AMD EPYC).", "HSE06 single point of a reference in our DFT code, 2 runs (1 to 2 atoms): 11 to 14 s each on 8 vCPUs (AMD EPYC, Intel Xeon).", "r²SCAN+rVV10 single point, with a search for lower states, in our DFT code, 5 runs (54 atoms): 130 to 476 s each on 8 vCPUs (AMD EPYC, Intel Xeon).", "r²SCAN+rVV10 single point of a reference in our DFT code, 2 runs (1 to 2 atoms): 3 to 4 s each on 8 vCPUs (AMD EPYC).", "G₀W₀ of the host in our DFT code (6 atoms): 12 s on 16 vCPUs (AMD EPYC).", "G₀W₀ of a doped supercell in our DFT code, 2 runs (54 atoms): 61 to 64 s each on 16 vCPUs (AMD EPYC)."]}